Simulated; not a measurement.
{"material": "amorphous La₀.₇Ga₀.₃O₁.₅ on GaAs", "family": "amorphous insulators on silicon, germanium and other cubic channels", "design": {"channel": "GaAs", "host": "La", "guest": "Ga", "share": 0.3, "nitrogen": 0}, "what": "one periodic stack of amorphous La₀.₇Ga₀.₃O₁.₅ and GaAs(001), with two interfaces", "formula": "Ga63La35As40O87", "method": "A stack is periodic, with two abrupt interfaces on GaAs(001), and has no native oxide, interlayer, hydrogen or fixed charge. Both of the channel's faces end in Ga. The insulator has just enough extra anions to take the electrons of the faces' cut bonds. The insulator was melted and quenched between the faces by the learned potential PET-MAD, with every mass set to 25 u, under restraints that keep the channel whole, its back bonds free of anions, the anions apart and the film unpolarised. Then r²SCAN relaxed it for up to about eight steps at one k-point, with the channel's inner planes held, and lined up the two sides by the potentials at their atoms. The insulator's edges are medians over 6 cells of the glass alone, which PET-MAD quenched and r²SCAN relaxed. They are from PBE0 with 1/ε∞ of exact exchange, in one snapshot of PET-MAD's zero-point and 300 K vibrations. The channel's edges are HSE06's at r²SCAN's lattice, with the valence edge raised as spin–orbit coupling raises r²SCAN's. The code is our DFT code, but for the channel's lattice and spin–orbit shift and the glass's ε∞, which are VASP's.", "check_against_measurements": {"summary": "This method failed its check, against internal photoemission from one group on 12 channels and photoemission from seven groups on silicon. Between channels, a change in the insulator's conduction edge over the channel's valence edge was 0.68 eV off (root mean square), where 0.5 was allowed and predicting no change gives 0.70. A change of insulator was 0.69 eV off for electrons, against 0.64, and 0.87 for holes, against 0.92. Without silica, both were about twice as far off as predicting no change. Against internal photoemission, the conduction edges of insulators other than silica lay 0.5 eV too low on silicon, on average, and 0.5 eV too high on germanium. Barriers for holes were 0.7 eV too high on average, and Al₂O₃'s and HfO₂'s on silicon 0.9 to 2.3 eV too high. Nine of the alloy channels weren't compared, SiGe among them. The channel's gap, which the barrier for electrons subtracts, is unchecked, as are the density, the permittivity and the bonds.", "properties": {}}, "caveats": ["The potential feels no long-range field, and it sets where the ions near the interface end up, and so the interface's dipole. Melting eight pairs again in r²SCAN moved their mean barriers by up to 0.7 eV, and the standard errors leave that out.", "A stack has a gap if r²SCAN gives it over 0.3 eV at its one k-point. The others are averaged in, and the mean is unsound if they are the majority.", "By our own rule, a cell is partly crystallised if its cations' strongest Bragg peak is over half a perfect crystal's. Glassy ones have 0.15 to 0.4 of it, and some lie between.", "The hybrid's gaps of these glasses can miss those of real films by about 2 eV either way. Silica's is 9.9 eV against a measured 8.9 (Afanas'ev and Stesmans, 2000)."], "against_photoemission": "This very pair wasn't compared. In the check's AlLaO₃ on GaAs, the insulator's conduction edge over the channel's valence edge is 0.48 eV above one group's measured value, and the barrier for holes is 0.13 eV below what follows from that group's gap of the insulator. This design may miss by another amount.", "this_stack": {"electron_barrier_ev": 1.951, "hole_barrier_ev": 2.123, "r2scan_gap_at_one_k_point_ev": 1.863}, "mean_of_all_stacks": {"electron_barrier_ev": 1.787, "hole_barrier_ev": 2.287, "percent_with_a_gap": 100.0}, "partly_crystallised": false, "strongest_bragg_peak_of_the_cations": 0.234, "mean_atom_of_the_channel_faces": {"bonds_to_insulator_anions": 2.0, "bonds_to_insulator_cations": 0.125, "bonds_along_the_face": 0.0, "share_with_under_four_bonds": 0.0}, "largest_force_left_ev_angstrom": 0.068, "quench_ps": 13.8, "structure_from_learned_potential": {"lattice_angstrom": [[11.336, 0.0, 0.0], [0.0, 11.336, 0.0], [0.0, 0.0, 33.142]], "sites_fractional": [["Ga", 0.9963, 0.9791, 0.4181], ["Ga", 0.2782, 0.2865, 0.4251], ["Ga", 0.0224, 0.5366, 0.4315], ["Ga", 0.24, 0.7314, 0.4294], ["Ga", 0.5274, 0.0192, 0.4263], ["Ga", 0.7262, 0.2403, 0.4279], ["Ga", 0.4791, 0.4908, 0.4333], ["Ga", 0.7871, 0.764, 0.4341], ["As", 0.1256, 0.3867, 0.3863], ["As", 0.3795, 0.1287, 0.3863], ["As", 0.1369, 0.8668, 0.3818], ["As", 0.3762, 0.6234, 0.3863], ["As", 0.621, 0.3826, 0.3874], ["As", 0.8783, 0.1329, 0.3853], ["As", 0.6322, 0.8666, 0.389], ["As", 0.8815, 0.6307, 0.386], ["Ga", 0.0045, 0.2557, 0.3422], ["Ga", 0.2549, 0.0044, 0.3416], ["Ga", 0.0014, 0.7506, 0.3405], ["Ga", 0.2517, 0.5032, 0.3418], ["Ga", 0.5035, 0.2537, 0.3423], ["Ga", 0.7505, 0.9995, 0.3435], ["Ga", 0.5017, 0.7502, 0.3435], ["Ga", 0.7511, 0.5021, 0.3435], ["As", 0.125, 0.125, 0.2993], ["As", 0.375, 0.375, 0.2993], ["As", 0.125, 0.625, 0.2993], ["As", 0.375, 0.875, 0.2993], ["As", 0.625, 0.125, 0.2993], ["As", 0.875, 0.375, 0.2993], ["As", 0.625, 0.625, 0.2993], ["As", 0.875, 0.875, 0.2993], ["Ga", 0.0, 0.0, 0.2565], ["Ga", 0.25, 0.25, 0.2565], ["Ga", 0.0, 0.5, 0.2565], ["Ga", 0.25, 0.75, 0.2565], ["Ga", 0.5, 0.0, 0.2565], ["Ga", 0.75, 0.25, 0.2565], ["Ga", 0.5, 0.5, 0.2565], ["Ga", 0.75, 0.75, 0.2565], ["As", 0.125, 0.375, 0.2138], ["As", 0.375, 0.125, 0.2138], ["As", 0.125, 0.875, 0.2138], ["As", 0.375, 0.625, 0.2138], ["As", 0.625, 0.375, 0.2138], ["As", 0.875, 0.125, 0.2138], ["As", 0.625, 0.875, 0.2138], ["As", 0.875, 0.625, 0.2138], ["Ga", 0.0, 0.25, 0.171], ["Ga", 0.25, 0.0, 0.171], ["Ga", 0.0, 0.75, 0.171], ["Ga", 0.25, 0.5, 0.171], ["Ga", 0.5, 0.25, 0.171], ["Ga", 0.75, 0.0, 0.171], ["Ga", 0.5, 0.75, 0.171], ["Ga", 0.75, 0.5, 0.171], ["As", 0.125, 0.125, 0.1283], ["As", 0.375, 0.375, 0.1283], ["As", 0.125, 0.625, 0.1283], ["As", 0.375, 0.875, 0.1283], ["As", 0.625, 0.125, 0.1283], ["As", 0.875, 0.375, 0.1283], ["As", 0.625, 0.625, 0.1283], ["As", 0.875, 0.875, 0.1283], ["Ga", 0.0031, 0.9955, 0.0868], ["Ga", 0.2536, 0.2498, 0.0861], ["Ga", 0.0002, 0.4967, 0.0841], ["Ga", 0.2537, 0.7432, 0.0859], ["Ga", 0.5054, 0.9997, 0.0854], ["Ga", 0.7499, 0.2538, 0.0836], ["Ga", 0.503, 0.5007, 0.0848], ["Ga", 0.7504, 0.7486, 0.0843], ["As", 0.1334, 0.372, 0.0412], ["As", 0.3897, 0.1336, 0.0445], ["As", 0.1229, 0.8599, 0.0449], ["As", 0.3802, 0.6252, 0.0391], ["As", 0.6233, 0.3835, 0.0386], ["As", 0.8932, 0.1319, 0.0436], ["As", 0.631, 0.8802, 0.0378], ["As", 0.8678, 0.618, 0.0406], ["Ga", 0.0544, 0.2126, 0.9989], ["Ga", 0.2544, 0.9994, 0.0142], ["Ga", 0.9864, 0.7475, 0.0], ["Ga", 0.276, 0.4758, 0.9986], ["Ga", 0.4874, 0.2741, 0.9956], ["Ga", 0.7966, 0.9891, 0.0028], ["Ga", 0.4713, 0.7819, 0.9979], ["Ga", 0.7371, 0.5117, 0.9916], ["La", 0.892, 0.5243, 0.909], ["La", 0.7428, 0.488, 0.4982], ["O", 0.5309, 0.4714, 0.7133], ["O", 0.7394, 0.1791, 0.5797], ["O", 0.3828, 0.0012, 0.7112], ["La", 0.5814, 0.0098, 0.9308], ["La", 0.7387, 0.1032, 0.6458], ["La", 0.8193, 0.2367, 0.9275], ["O", 0.3457, 0.8498, 0.6459], ["Ga", 0.6193, 0.7099, 0.9125], ["Ga", 0.5591, 0.6111, 0.7398], ["O", 0.911, 0.1474, 0.8707], ["La", 0.6046, 0.2826, 0.7295], ["Ga", 0.2804, 0.0732, 0.5807], ["O", 0.9911, 0.8058, 0.6784], ["O", 0.0856, 0.1229, 0.7099], ["O", 0.339, 0.2833, 0.6886], ["O", 0.8838, 0.8903, 0.4479], ["O", 0.6944, 0.6387, 0.7686], ["La", 0.1335, 0.4215, 0.8161], ["O", 0.3809, 0.0394, 0.9109], ["O", 0.7902, 0.5343, 0.5632], ["La", 0.249, 0.3468, 0.9089], ["La", 0.1664, 0.7355, 0.5267], ["Ga", 0.9417, 0.9489, 0.498], ["O", 0.942, 0.4595, 0.4708], ["O", 0.2839, 0.3237, 0.7784], ["O", 0.3558, 0.8989, 0.9849], ["Ga", 0.026, 0.1542, 0.831], ["O", 0.3034, 0.802, 0.4748], ["La", 0.9646, 0.9724, 0.733], ["La", 0.5877, 0.9637, 0.7399], ["O", 0.1417, 0.1018, 0.6083], ["La", 0.2333, 0.5792, 0.6226], ["La", 0.6546, 0.4979, 0.8242], ["O", 0.3724, 0.3867, 0.455], ["O", 0.9809, 0.6968, 0.9436], ["O", 0.333, 0.7512, 0.8419], ["O", 0.3964, 0.1085, 0.6187], ["Ga", 0.941, 0.6297, 0.8135], ["O", 0.4819, 0.8301, 0.7789], ["La", 0.0524, 0.6282, 0.7225], ["O", 0.8208, 0.5931, 0.8472], ["O", 0.909, 0.0049, 0.6203], ["O", 0.0205, 0.2598, 0.7901], ["O", 0.9304, 0.3059, 0.6348], ["La", 0.268, 0.14, 0.7485], ["Ga", 0.4176, 0.9946, 0.6568], ["O", 0.58, 0.9679, 0.6598], ["O", 0.9736, 0.8365, 0.5346], ["La", 0.2744, 0.3538, 0.5284], ["O", 0.4686, 0.5593, 0.7864], ["Ga", 0.8846, 0.8271, 0.9276], ["O", 0.4437, 0.5619, 0.6224], ["La", 0.0924, 0.0534, 0.9144], ["O", 0.5749, 0.2255, 0.9514], ["Ga", 0.3396, 0.6035, 0.8171], ["O", 0.2746, 0.0187, 0.8054], ["O", 0.7755, 0.1486, 0.7155], ["La", 0.2779, 0.0271, 0.4872], ["O", 0.7466, 0.7363, 0.6271], ["O", 0.9558, 0.9111, 0.8882], ["O", 0.694, 0.6089, 0.9476], ["O", 0.479, 0.3979, 0.5574], ["O", 0.4863, 0.7861, 0.9389], ["La", 0.7906, 0.7527, 0.558], ["O", 0.2358, 0.9349, 0.5522], ["O", 0.1399, 0.8597, 0.7475], ["O", 0.7299, 0.8336, 0.9096], ["O", 0.5696, 0.6746, 0.8611], ["Ga", 0.8405, 0.7388, 0.6721], ["O", 0.5491, 0.9341, 0.8585], ["O", 0.2989, 0.5823, 0.5493], ["O", 0.2243, 0.5961, 0.7764], ["Ga", 0.5747, 0.2846, 0.8978], ["O", 0.5508, 0.6891, 0.5582], ["La", 0.4538, 0.3254, 0.626], ["O", 0.8741, 0.5783, 0.6804], ["La", 0.7931, 0.4484, 0.6288], ["O", 0.3639, 0.3558, 0.9733], ["La", 0.3238, 0.7997, 0.7244], ["O", 0.6448, 0.1384, 0.8801], ["La", 0.4288, 0.1044, 0.8396], ["La", 0.1383, 0.2672, 0.6585], ["Ga", 0.4579, 0.5565, 0.5647], ["Ga", 0.7759, 0.7743, 0.7636], ["O", 0.1999, 0.8603, 0.9101], ["La", 0.3219, 0.457, 0.7285], ["La", 0.951, 0.1732, 0.578], ["O", 0.0676, 0.0153, 0.4681], ["O", 0.7492, 0.7035, 0.4839], ["La", 0.1433, 0.864, 0.8176], ["O", 0.5141, 0.1353, 0.7718], ["O", 0.2163, 0.5238, 0.9505], ["O", 0.8781, 0.0885, 0.514], ["O", 0.2036, 0.2241, 0.4691], ["O", 0.553, 0.5669, 0.4741], ["O", 0.9752, 0.5068, 0.7781], ["O", 0.335, 0.1622, 0.5384], ["La", 0.535, 0.7762, 0.4945], ["O", 0.5177, 0.7279, 0.7043], ["O", 0.0986, 0.4189, 0.7063], ["La", 0.0819, 0.8974, 0.6219], ["O", 0.6486, 0.3058, 0.6545], ["O", 0.4307, 0.2922, 0.8754], ["O", 0.1097, 0.7129, 0.5938], ["O", 0.7689, 0.288, 0.4793], ["O", 0.769, 0.0552, 0.9532], ["O", 0.1589, 0.1883, 0.8638], ["La", 0.9907, 0.2536, 0.4751], ["La", 0.7864, 0.9851, 0.8505], ["O", 0.0639, 0.4462, 0.8851], ["O", 0.2405, 0.6343, 0.6907], ["La", 0.9142, 0.3311, 0.7392], ["O", 0.2503, 0.376, 0.6081], ["O", 0.8372, 0.4134, 0.9641], ["O", 0.0665, 0.675, 0.8445], ["O", 0.7723, 0.8365, 0.7115], ["O", 0.9328, 0.7513, 0.7757], ["O", 0.4784, 0.976, 0.4774], ["O", 0.7321, 0.3723, 0.7701], ["O", 0.0661, 0.2901, 0.5347], ["O", 0.7412, 0.9162, 0.7877], ["O", 0.0202, 0.2323, 0.9454], ["La", 0.1828, 0.653, 0.9002], ["Ga", 0.3445, 0.8924, 0.9285], ["O", 0.1583, 0.0895, 0.9821], ["La", 0.667, 0.1012, 0.5203], ["O", 0.9016, 0.8793, 0.9809], ["La", 0.537, 0.7522, 0.6355], ["O", 0.2891, 0.5077, 0.859], ["O", 0.6972, 0.386, 0.8862], ["O", 0.9949, 0.0106, 0.8051], ["Ga", 0.4923, 0.8014, 0.8336], ["O", 0.6394, 0.1178, 0.4462], ["O", 0.1256, 0.6415, 0.4558], ["O", 0.6715, 0.9007, 0.5326]]}, "structure_after_r2scan": {"lattice_angstrom": [[11.336, 0.0, 0.0], [0.0, 11.336, 0.0], [0.0, 0.0, 33.142]], "sites_fractional": [["Ga", 0.9892, 0.9761, 0.419], ["Ga", 0.269, 0.2832, 0.4252], ["Ga", 0.0162, 0.5326, 0.4306], ["Ga", 0.2321, 0.7297, 0.4296], ["Ga", 0.5175, 0.0176, 0.4254], ["Ga", 0.7187, 0.2381, 0.4268], ["Ga", 0.4699, 0.4859, 0.4335], ["Ga", 0.7766, 0.7629, 0.4334], ["As", 0.122, 0.3866, 0.3853], ["As", 0.3732, 0.1291, 0.3855], ["As", 0.1318, 0.8673, 0.3821], ["As", 0.3718, 0.6234, 0.3866], ["As", 0.6155, 0.3825, 0.3867], ["As", 0.8745, 0.1313, 0.3854], ["As", 0.6264, 0.8666, 0.3883], ["As", 0.8759, 0.6303, 0.3858], ["Ga", 0.0024, 0.2536, 0.3424], ["Ga", 0.2522, 0.0024, 0.3417], ["Ga", 0.9988, 0.7485, 0.3409], ["Ga", 0.2506, 0.5023, 0.3418], ["Ga", 0.501, 0.2518, 0.3422], ["Ga", 0.7483, 0.9979, 0.3436], ["Ga", 0.4992, 0.7482, 0.3435], ["Ga", 0.7492, 0.5007, 0.3436], ["As", 0.125, 0.125, 0.2993], ["As", 0.375, 0.375, 0.2993], ["As", 0.125, 0.625, 0.2993], ["As", 0.375, 0.875, 0.2993], ["As", 0.625, 0.125, 0.2993], ["As", 0.875, 0.375, 0.2993], ["As", 0.625, 0.625, 0.2993], ["As", 0.875, 0.875, 0.2993], ["Ga", 0.0, 0.0, 0.2565], ["Ga", 0.25, 0.25, 0.2565], ["Ga", 0.0, 0.5, 0.2565], ["Ga", 0.25, 0.75, 0.2565], ["Ga", 0.5, 0.0, 0.2565], ["Ga", 0.75, 0.25, 0.2565], ["Ga", 0.5, 0.5, 0.2565], ["Ga", 0.75, 0.75, 0.2565], ["As", 0.125, 0.375, 0.2138], ["As", 0.375, 0.125, 0.2138], ["As", 0.125, 0.875, 0.2138], ["As", 0.375, 0.625, 0.2138], ["As", 0.625, 0.375, 0.2138], ["As", 0.875, 0.125, 0.2138], ["As", 0.625, 0.875, 0.2138], ["As", 0.875, 0.625, 0.2138], ["Ga", 0.0, 0.25, 0.171], ["Ga", 0.25, 0.0, 0.171], ["Ga", 0.0, 0.75, 0.171], ["Ga", 0.25, 0.5, 0.171], ["Ga", 0.5, 0.25, 0.171], ["Ga", 0.75, 0.0, 0.171], ["Ga", 0.5, 0.75, 0.171], ["Ga", 0.75, 0.5, 0.171], ["As", 0.125, 0.125, 0.1283], ["As", 0.375, 0.375, 0.1283], ["As", 0.125, 0.625, 0.1283], ["As", 0.375, 0.875, 0.1283], ["As", 0.625, 0.125, 0.1283], ["As", 0.875, 0.375, 0.1283], ["As", 0.625, 0.625, 0.1283], ["As", 0.875, 0.875, 0.1283], ["Ga", 0.0016, 0.9955, 0.0865], ["Ga", 0.2512, 0.2517, 0.0862], ["Ga", 0.9989, 0.4968, 0.0838], ["Ga", 0.2518, 0.7438, 0.0856], ["Ga", 0.5054, 0.9992, 0.0854], ["Ga", 0.7487, 0.2538, 0.0835], ["Ga", 0.5011, 0.5012, 0.0846], ["Ga", 0.7502, 0.7479, 0.0843], ["As", 0.1279, 0.37, 0.0413], ["As", 0.3867, 0.1339, 0.0457], ["As", 0.1181, 0.8581, 0.0445], ["As", 0.3753, 0.6228, 0.0395], ["As", 0.6187, 0.3803, 0.0391], ["As", 0.8884, 0.1295, 0.0438], ["As", 0.6283, 0.8766, 0.039], ["As", 0.8636, 0.6143, 0.0408], ["Ga", 0.0476, 0.209, 0.9993], ["Ga", 0.2511, 0.9998, 0.0157], ["Ga", 0.9781, 0.7459, 0.9993], ["Ga", 0.2692, 0.4747, 0.9983], ["Ga", 0.4797, 0.2717, 0.9956], ["Ga", 0.7879, 0.9869, 0.0032], ["Ga", 0.4683, 0.7796, 0.9996], ["Ga", 0.7292, 0.5081, 0.9916], ["La", 0.8755, 0.5211, 0.9082], ["La", 0.7352, 0.4857, 0.4963], ["O", 0.5044, 0.457, 0.7156], ["O", 0.7113, 0.1705, 0.5784], ["O", 0.3507, 0.9879, 0.7118], ["La", 0.5653, 0.0031, 0.9296], ["La", 0.7099, 0.0948, 0.6457], ["La", 0.8061, 0.2303, 0.9274], ["O", 0.323, 0.8338, 0.6463], ["Ga", 0.6062, 0.7041, 0.9129], ["Ga", 0.5338, 0.5985, 0.7411], ["O", 0.8945, 0.1394, 0.8716], ["La", 0.5804, 0.2684, 0.731], ["Ga", 0.2533, 0.0628, 0.5815], ["O", 0.9643, 0.7966, 0.6768], ["O", 0.046, 0.1244, 0.7118], ["O", 0.3051, 0.2739, 0.6886], ["O", 0.8759, 0.8864, 0.4476], ["O", 0.6717, 0.6261, 0.7686], ["La", 0.11, 0.4145, 0.8167], ["O", 0.3593, 0.0278, 0.9121], ["O", 0.7704, 0.5286, 0.5626], ["La", 0.2318, 0.3413, 0.9094], ["La", 0.1512, 0.7308, 0.526], ["Ga", 0.9283, 0.9441, 0.4986], ["O", 0.9351, 0.455, 0.4693], ["O", 0.2558, 0.3126, 0.7781], ["O", 0.359, 0.9017, 0.9882], ["Ga", 0.0109, 0.1419, 0.8326], ["O", 0.2951, 0.7995, 0.4751], ["La", 0.9319, 0.9629, 0.7321], ["La", 0.5582, 0.9492, 0.7409], ["O", 0.1117, 0.0892, 0.6078], ["La", 0.2134, 0.5723, 0.6215], ["La", 0.6332, 0.4857, 0.8247], ["O", 0.3633, 0.3823, 0.4546], ["O", 0.9643, 0.691, 0.944], ["O", 0.3089, 0.7431, 0.8444], ["O", 0.3658, 0.0959, 0.6205], ["Ga", 0.9162, 0.62, 0.813], ["O", 0.4545, 0.8171, 0.7804], ["La", 0.0203, 0.6091, 0.7206], ["O", 0.7964, 0.5867, 0.8472], ["O", 0.8763, 0.9953, 0.6188], ["O", 0.0017, 0.2495, 0.7929], ["O", 0.8992, 0.2959, 0.6343], ["La", 0.2334, 0.1264, 0.7491], ["Ga", 0.3896, 0.9811, 0.658], ["O", 0.5525, 0.96, 0.6619], ["O", 0.9559, 0.8365, 0.5374], ["La", 0.2536, 0.3479, 0.5296], ["O", 0.4461, 0.5485, 0.7882], ["Ga", 0.8711, 0.8236, 0.9277], ["O", 0.4244, 0.5511, 0.6221], ["La", 0.0843, 0.042, 0.9162], ["O", 0.5639, 0.22, 0.9517], ["Ga", 0.317, 0.5976, 0.8174], ["O", 0.2435, 0.0113, 0.8082], ["O", 0.7527, 0.1343, 0.7164], ["La", 0.2672, 0.0237, 0.4879], ["O", 0.7209, 0.7294, 0.6266], ["O", 0.9461, 0.9038, 0.8882], ["O", 0.681, 0.6065, 0.9493], ["O", 0.4537, 0.388, 0.5581], ["O", 0.4762, 0.7794, 0.9411], ["La", 0.7696, 0.7469, 0.5583], ["O", 0.2182, 0.9257, 0.5516], ["O", 0.1151, 0.8641, 0.7462], ["O", 0.7166, 0.8287, 0.9099], ["O", 0.5497, 0.6673, 0.8627], ["Ga", 0.8138, 0.7304, 0.6715], ["O", 0.5274, 0.9266, 0.8591], ["O", 0.2814, 0.5774, 0.5479], ["O", 0.2024, 0.5953, 0.7763], ["Ga", 0.5586, 0.2752, 0.8976], ["O", 0.5313, 0.681, 0.5579], ["La", 0.4258, 0.3111, 0.6258], ["O", 0.844, 0.5693, 0.679], ["La", 0.7635, 0.4399, 0.6282], ["O", 0.3563, 0.3542, 0.9744], ["La", 0.2933, 0.7846, 0.7231], ["O", 0.6312, 0.1313, 0.8802], ["La", 0.4021, 0.0938, 0.8399], ["La", 0.1088, 0.2586, 0.6581], ["Ga", 0.4397, 0.5476, 0.5643], ["Ga", 0.7515, 0.7625, 0.7637], ["O", 0.1839, 0.8457, 0.9206], ["La", 0.2968, 0.4456, 0.7287], ["La", 0.9229, 0.1658, 0.5775], ["O", 0.0572, 0.0093, 0.4696], ["O", 0.7373, 0.7012, 0.4827], ["La", 0.1153, 0.8513, 0.8149], ["O", 0.4847, 0.1217, 0.7719], ["O", 0.2048, 0.5206, 0.951], ["O", 0.8608, 0.0835, 0.5126], ["O", 0.1922, 0.2193, 0.4685], ["O", 0.5423, 0.5611, 0.4745], ["O", 0.9504, 0.4956, 0.7787], ["O", 0.3128, 0.1558, 0.5409], ["La", 0.518, 0.769, 0.4942], ["O", 0.4901, 0.7139, 0.7054], ["O", 0.0643, 0.4061, 0.7065], ["La", 0.0461, 0.8859, 0.6183], ["O", 0.6183, 0.2923, 0.655], ["O", 0.4125, 0.2808, 0.8767], ["O", 0.0878, 0.7005, 0.5916], ["O", 0.7582, 0.2867, 0.4781], ["O", 0.7535, 0.0496, 0.9542], ["O", 0.143, 0.1772, 0.8659], ["La", 0.9787, 0.2475, 0.4749], ["La", 0.7733, 0.9781, 0.8495], ["O", 0.0452, 0.4355, 0.8864], ["O", 0.2094, 0.6184, 0.6901], ["La", 0.8926, 0.3077, 0.7407], ["O", 0.2242, 0.3683, 0.6074], ["O", 0.8261, 0.4082, 0.9642], ["O", 0.0392, 0.6633, 0.8456], ["O", 0.746, 0.8242, 0.7116], ["O", 0.91, 0.7417, 0.7753], ["O", 0.4683, 0.9773, 0.4767], ["O", 0.7073, 0.3539, 0.7727], ["O", 0.0468, 0.2815, 0.5351], ["O", 0.7195, 0.9055, 0.7875], ["O", 0.0087, 0.2226, 0.9463], ["La", 0.1636, 0.6479, 0.9001], ["Ga", 0.3322, 0.8818, 0.9324], ["O", 0.155, 0.0893, 0.9836], ["La", 0.6481, 0.0923, 0.5184], ["O", 0.8943, 0.8783, 0.981], ["La", 0.5132, 0.7408, 0.6364], ["O", 0.2681, 0.4989, 0.859], ["O", 0.6795, 0.3793, 0.887], ["O", 0.9682, 0.002, 0.8055], ["Ga", 0.4695, 0.7924, 0.8353], ["O", 0.6312, 0.1155, 0.4441], ["O", 0.1175, 0.6387, 0.455], ["O", 0.6506, 0.8931, 0.532]]}, "definitions": "The barrier for holes is the channel's valence edge less the insulator's, and that for electrons is the insulator's conduction edge less the channel's. By our own rule, the glass's valence edge passes over one filled level for every 20 anions, which in oxides usually puts it 0.2 to 0.7 eV under the highest, and with nitrogen can put it further. Its conduction edge passes over up to as many empty levels that are spread over fewer than ten atoms.", "run_times": ["r²SCAN and HSE06 on the channel's crystal in our DFT code (8 atoms): 46 s on 16 vCPUs (Intel Xeon).", "melt, quench and vibrations of the glass with PET-MAD, 6 runs (100 atoms): 1,603 to 2,159 s each on 4 vCPUs (AMD EPYC).", "r²SCAN relaxation of the glass in our DFT code, 6 runs (100 atoms): 119 to 457 s each on 16 vCPUs (AMD EPYC, Intel Xeon).", "levels of the glass in our DFT code, once with HSE06 and twice with dielectric-dependent PBE0, 6 runs (100 atoms): 349 to 1,596 s each on 16 vCPUs (AMD EPYC, Intel Xeon).", "melt and quench of the insulator on the channel with PET-MAD, 10 runs (225 atoms): 536 to 1,262 s each on 16 vCPUs (AMD EPYC, Intel Xeon).", "r²SCAN relaxation of the stack in our DFT code, 10 runs (225 atoms): 290 to 1,063 s each on 16 vCPUs (AMD EPYC, Intel Xeon)."]}